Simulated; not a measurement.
{"formula": "Hf2ZrIrAu2Ga3", "space_group": "Amm2", "property": "plasma frequency and Fermi velocity", "method": {"name": "r²SCAN", "program": "The DFT code and BoltzTraP2 26.3.1", "known_error": "In our tests on 28 metals, its plasma frequencies missed the measured ones by 13% in the median and were mostly too high, most of all in the magnets Fe and FeSn, at 1.7 and 2.6 times the measured."}, "notes": ["BoltzTraP2 interpolated the bands from 225 irreducible k-points. The sums over the Fermi surface are at 300 K, without spin–orbit coupling. The plasma frequency is Drude's, unscreened. All electrons are taken to have one mean free path λ, which isn't calculated. Correlations that make electrons heavier are left out."], "values": {"plasma_frequency_eV": 2.74, "rms_fermi_velocity_1e5_m_per_s": 3.9, "resistivity_times_mean_free_path_1e-16_ohm_m2": 27.2, "lowest_plasma_frequency_eV": 1.95, "highest_plasma_frequency_eV": 3.82, "resistivity_times_mean_free_path_along_best_axis_1e-16_ohm_m2": 13.0, "resistivity_times_mean_free_path_along_worst_axis_1e-16_ohm_m2": 63.4}, "structure": {"cell": {"a": 4.018, "b": 11.807, "c": 6.767}, "sites": [["Hf", "4d", 0, 0.2014, 0], ["Zr", "2a", 0, 0, 0.3928], ["Ir", "2a", 0, 0, 0.8027], ["Au", "4e", 0.5, 0.1688, 0.2977], ["Ga", "2b", 0.5, 0, 0.0459], ["Ga", "4e", 0.5, 0.1216, 0.675]], "relaxed_in": "r²SCAN", "starting_structure": "a calculated one from the Open Quantum Materials Database"}, "ground_state": {"method": "r²SCAN", "program": "dft", "energy_above_hull_meV_per_atom": 17, "magnetic_order": "none"}, "notes_on_the_results": {"notes": ["The plasma frequency is 3.82 eV along a, 2.04 along b and 1.95 along c, with a root mean square of 2.74. On their own k-mesh, these sums have 0.34 states per eV and atom at the Fermi level.", "The resistivity times λ is 13.0 × 10⁻¹⁶ Ω m² along a, 56.8 along b and 63.4 along c, with a harmonic mean of 27.2."]}, "run_times": {"this_property": ["r²SCAN single point with band energies (9 atoms, 288 k-points, bands at 92 k-points): 40 s on 4 vCPUs (AMD EPYC).", "r²SCAN single point with band energies, 2 runs (9 atoms, 288 k-points): 18 s (bands at 225 k-points) and 27 s (bands at 320 k-points) on 16 vCPUs (AMD EPYC).", "BoltzTraP2, band interpolation and Boltzmann transport, 2 runs (9 atoms, 5 bands): 3 s (92 irreducible k-points) and 3 s (225 irreducible k-points) on 4 vCPUs (AMD EPYC).", "Together these used 15 vCPU-minutes."]}}